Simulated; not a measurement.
{"formula": "NiRhSn2", "space_group": "Pnnm", "property": "optical response and colour of a metal", "method": {"name": "r²SCAN", "program": "dft", "known_error": "In our tests on 21 metals, its reflectance near 633 nm missed the measured one by 4 percentage points in the median, but by 19 to 28 in copper, TiN and AuAl₂, and in an earlier test by 38 in VN."}, "notes": ["The spectrum is that of independent particles, without local fields or spin–orbit coupling. The free electrons' damping isn't calculated, but taken as 0.1 eV. The transitions between bands are smeared by 0.1 eV, and their lifetimes, which would smooth peaks and dips, are left out.", "A reflectance is a flat surface's at normal incidence, and the colour is that of its mirror reflection in daylight. They and ε are means over polarisations. The film is free-standing and has that mean ε, and the sunlight is AM1.5G. The sphere is far smaller than the wavelength, and a value for a range is a mean over photon energy.", "The lowest plasmon is taken as the first energy at which ε₁ rises through zero with an ε₂ under 2, or under 5 if that zero is sharp. The strongest peak of energy loss can lie far higher. Over 8 eV ε₁ often grazes zero, so the plasmon can be many eV wide, and another zero could have counted. Its energy hasn't been tested against measurement."], "values": {"unscreened_plasma_energy_of_free_electrons_eV": 5.87, "least_unscreened_plasma_energy_over_polarisations_eV": 4.23, "polarisation_of_plasmon_and_onset": "along b", "lowest_plasmon_eV": 15.15, "interband_onset_eV": null, "reflectance_percent": {"450 nm": 48, "550 nm": 52, "633 nm": 58, "650 nm": 59}, "permittivity_at_633_nm": {"ε1": -6.4, "ε2": 11}, "interband_ε2": {"0.5 eV": 79, "0.75 eV": 29, "1 eV": 29, "1.25 eV": 22, "1.5 eV": 17, "2 eV": 11, "3 eV": 9.8, "5 eV": 8.9}, "plasmonic_quality_−ε1/ε2_at_633_nm": 0.56, "colour_CIELAB": {"L*": 78, "a*": 3, "b*": 5, "C*": 6}, "sunlight_absorbed_by_an_opaque_piece_percent": 37, "daylight_through_a_10_nm_film_percent": 38, "width_of_hyperbolic_range_eV": 0.0, "absorption_of_a_small_sphere_in_water_um2_per_um3": {"400 to 700 nm": 20, "700 to 1350 nm": 5.8}, "mean_interband_ε2_from_800_to_2500_nm": 30}, "structure": {"cell": {"a": 5.34, "b": 6.941, "c": 3.927}, "sites": [["Ni", "2a", 0, 0, 0], ["Rh", "2d", 0, 0.5, 0.5], ["Sn", "4g", 0.2556, 0.3313, 0]], "relaxed_in": "r²SCAN", "starting_structure": "a calculated one from the Alexandria database"}, "ground_state": {"method": "r²SCAN", "program": "dft", "energy_above_hull_meV_per_atom": 20, "magnetic_order": "none"}, "notes_on_the_results": {"notes": ["The free electrons' plasma energy is 5.87 eV (4.2 along a, 6.7 along b and 6.4 along c). The plasmon is given for light polarised along b, where the crystal conducts best. That polarisation's ε₁ first rises through zero at 3.16 eV, but with an ε₂ of 8.5 that is too damped to count as a plasmon. The lowest zero that is sharp, or has little loss, is the plasmon at 15.15 eV.", "Up to 8 eV, the mean ε₂ of the transitions between bands has a local peak of 13 at 3.6 eV. For light polarised along b, the ε₂ of the transitions between bands is already over 1 at 0.3 eV, the lowest energy that is looked at, so no onset is given. A clear window, in which it stays under 1 just above the plasmon, is looked for only where the plasmon lies under 5 eV.", "At 633 nm, by axis, ε is 5.2 + 9.1i along a, −11 + 13i along b and −14 + 12i along c. Depending on the polarisation, it reflects 34% along a, 67% along b and 73% along c, a contrast of 38 points by the unrounded values.", "Between 0.5 and 5 eV, a small sphere of it in water absorbs with its most prominent peak at 3.00 eV, where its cross-section for each volume is 30 μm² per μm³ and ε is −2.0 + 8.6i for the polarisation that absorbs most. By 5 eV that cross-section has risen further, to 61. The sphere's plasmon needs ε₁ near −3.5 and a small ε₂.", "From 1.50 eV to 3.16 eV, ε₁ is negative for one polarisation and positive for another, and that is the widest of several such stretches. But to count as hyperbolic it has to be larger in size than ε₂ in both, and no such range is 0.05 eV wide. Within that stretch it comes nearest at 2.22 eV, where ε is 7.7 + 9.2i along a, −6.0 + 11i along b and −8.3 + 10i along c."]}, "run_times": {"this_property": ["r²SCAN single point with independent-particle optics (8 atoms, 420 k-points, 210-point k-mesh for the optics, 129 bands, k·p interpolation between the k-points): 99 s on 4 vCPUs (AMD EPYC)."]}}